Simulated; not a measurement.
{"formula": "Ti2CuSn", "space_group": "P4/mmm", "property": "relaxed structure and formation energy", "method": {"name": "r²SCAN", "program": "dft", "known_error": "On alloys and other crystals with few anions or none in our tests, it missed measured formation enthalpies by 0.05 eV per atom and volumes by 1.5% on average. Its competing phases and elements may have used any of our builds. Put on one zero, their energies agreed within 0.13 meV per atom in nine of ten, but about one magnetic run in fifty ended in another state."}, "notes": ["A learned potential took the relaxation's first steps, and DFT finished it. No distortion of lower symmetry was looked for, except any that an order of spins or orbitals brings, so the crystal may be unstable against one.", "The values with spin–orbit coupling rest on a further run, with no atom moved and the spins started along c. All the others leave it out.", "The hull is built from a list of measured and predicted phases of these elements, in the same method. Most of those were relaxed by a learned potential and then loosely by DFT, which in a few left the potential's cell as it was.", "In our tests the cohesive energies of 22 transition metals missed by 0.4 eV per atom on average, and a compound carries its elements' errors in proportion.", "The states at the Fermi level are averaged over about 0.1 eV.", "The formation energy is relative to ω-Ti (lower in r²SCAN than its usual form), fcc Cu and grey Sn.", "Our list of phases has no other structure of this formula, so none was compared.", "r²SCAN puts grey tin, the reference for Sn, about 0.1 eV per atom too far below white tin, the metal (against the real difference in Mehl et al., arXiv:2010.07168). So a metal's formation energy can be about 0.1 eV too high for each Sn atom, as our fit to measured intermetallics also finds, with a wide scatter. That changes its energy above the hull only where elemental Sn is a competing phase.", "r²SCAN can give a metal moments that are too large, or that the real one lacks, and can choose the wrong order."], "values": {"formation_energy_eV_per_atom": -0.283, "energy_above_hull_meV_per_atom": 36, "cohesive_energy_eV_per_atom": 4.41, "band_gap_eV": 0.0, "states_at_fermi_level_per_eV_per_atom": 0.28, "unenhanced_sommerfeld_coefficient_mJ_per_K2_per_mol_of_atoms": 0.66, "density_g_per_cm3": 6.92, "volume_Å3_per_atom": 16.68, "magnetic_order": "antiferromagnetic", "kind_of_order_is_decided_in_this_method": true, "net_moment_μB_per_formula_unit": 0.0, "formation_energy_with_spin_orbit_eV_per_atom": -0.283, "band_gap_with_spin_orbit_eV": 0.0, "states_at_fermi_level_with_spin_orbit_per_eV_per_atom": 0.28, "dimensions_of_bonding": 3, "is_polar": false, "nearest_neighbours_Å": {"Cu–Sn": 2.82, "Ti–Ti": 2.82}, "neighbours": {"Ti": "4 Ti at 2.82 Å, 4 Cu at 2.90 Å and 4 Sn at 2.90 Å [cuboctahedron]", "Cu": "4 Sn at 2.82 Å and 8 Ti at 2.90 Å [cuboctahedron]", "Sn": "4 Cu at 2.82 Å and 8 Ti at 2.90 Å [cuboctahedron]"}, "shortest_distances_of_other_pairs_Å": {"Cu–Cu": 3.98, "Sn–Sn": 3.98}, "lowest_mixture_of_other_formulas": [{"formula": "Ti5CuSn3", "space_group": "P6_3/mcm", "share_of_atoms": 0.75, "formation_energy_eV_per_atom": -0.382, "structure_is_from": "the Materials Project"}, {"formula": "TiCu2", "space_group": "Cmcm", "share_of_atoms": 0.25, "formation_energy_eV_per_atom": -0.129, "structure_is_from": "the Materials Project"}], "energy_above_that_mixture_meV_per_atom": 36}, "structure": {"cell": {"a": 3.985, "c": 4.202}, "sites": [["Ti", "2e", 0, 0.5, 0.5], ["Cu", "1a", 0, 0, 0], ["Sn", "1c", 0.5, 0.5, 0]], "relaxed_in": "r²SCAN", "before_relaxation": {"source": "a calculated one from the Alexandria database", "space_group": "P4/mmm", "cell": {"a": 3.987, "c": 4.202}, "sites": [["Ti", "2e", 0, 0.5, 0.5], ["Cu", "1a", 0, 0, 0], ["Sn", "1c", 0.5, 0.5, 0]]}}, "notes_on_the_results": {"notes": ["Its electrons could fill whole bands, but these overlap the next by at least 1.45 eV."]}, "run_times": {"relaxation_and_ground_state": ["The learned potential PET-MAD, first guess at the structure, which DFT may not use (4 atoms): 13 s on 4 vCPUs (AMD EPYC).", "r²SCAN single point, 15 runs: from 4 s (4 atoms, 490 k-points, light settings) to 23 s (16 atoms, 160 k-points, spin-polarised, light settings) on 4 vCPUs (AMD EPYC), summing to 2.8 min.", "r²SCAN relaxation (4 atoms, 588 k-points, spin-polarised, 5 steps): 19 s on 4 vCPUs (AMD EPYC).", "r²SCAN relaxation, 4 runs (spin-polarised): from 12 s (8 atoms, 294 k-points, 5 steps) to 25 s (4 atoms, 3,136 k-points, 5 steps) on 16 vCPUs (AMD EPYC), summing to 70 s.", "r²SCAN single point with band energies (8 atoms, 648 k-points, bands at 164 k-points, spin-polarised): 19 s on 16 vCPUs (AMD EPYC).", "r²SCAN single point with density of states (8 atoms, 128 k-points, 1,024-point k-mesh for the density of states, spin-polarised): 22 s on 4 vCPUs (AMD EPYC).", "r²SCAN+SOC single point with density of states (8 atoms, 128 k-points, 1,024-point k-mesh for the density of states): 22 s on 16 vCPUs (AMD EPYC).", "Together these used 44 vCPU-minutes."]}}